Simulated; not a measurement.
{"material": "amorphous Ge₄₈Si₁₆S₃₆", "nominal_atomic_percent": {"Ge": 48.0, "S": 36.0, "Si": 16.0}, "how_its_cells_were_made": "A learned potential (a NEP) cooled 6 melts of about 100 atoms (starting temperature 1200 K) at 0.7 K/ps, under 0.3 GPa, and another, PET-MAD, annealed them. VASP, in r²SCAN+rVV10 without spin, then relaxed each glass's atoms and volume at 0 K. The melts were cooled under a load, which was chosen to bring six trial glasses near their measured densities. So fast a quench leaves more disorder than a real glass has, and the composition may really crystallise or unmix.", "cells": 6, "density": {"method": "The volume that VASP's r²SCAN+rVV10 gave after the learned potential's quench.", "known_error": "It was about 4% under the measured density in 32 chalcogenide glasses and films.", "g_per_cm3": 3.59}, "thermal_conductivity": {"method": "Calculated by the harmonic theory of Allen and Feldman, in r²SCAN+rVV10 without spin, by our plane-wave PAW DFT code. That relaxed each cell's atoms again at its volume, to 0.003 eV/Å, and found its force constants by perturbation theory, at 300 eV and Γ. They were interpolated to 4×4×4 wavevectors, with the long-ranged forces of the Born charges. Those forces are left out in cells 2, 4, 5 and 6, and the levels there are smeared by 0.05 eV. A mode's diffusivity sums its couplings to the others by the heat flux, and we gave that sum's delta function a Gaussian's standard deviation of 0.64 to 0.66 meV, which is four spacings of the lower half of the modes. The modes have Bose–Einstein statistics, and the structure is frozen at every temperature. Anharmonicity, the long free paths of sound waves, any electrons' heat and a film's interfaces are left out.", "known_error": "It usually reads low, and it failed its check on changes. For about 35 chalcogenide glasses and films at room temperature, it gave a median of about 0.75 of the measured value, and 0.6 to 1.15 for eight in ten. Most bulk selenides read about 0.7, as did Ge₂Sb₂Te₅, the best-measured film, while one laboratory's films and two Te-rich glasses mostly read high. It followed the changes among bulk Ge–Ga–Se glasses, but among like tellurides it did worse than assuming none. Other temperatures are unchecked, and many such glasses soften or crystallise below 600 K.", "numerical_tests": "In tests on about ten chalcogenide cells, another k-point moved the value at 300 K by up to 4%, and the recommended 500 eV by about 1% at most. Leaving out the Born charges' forces lowered it by 2 to 6%. VASP's force constants, with our own sum, gave 7% more in one cell. Twice the atoms moved GeSe₂'s by −1 ± 3%.", "at_300_k_w_per_m_k": 0.292, "its_standard_error_over_the_cells": 0.003, "by_cell_at_300_k_w_per_m_k": {"1": 0.293, "2": 0.287, "3": 0.297, "4": 0.288, "5": 0.282, "6": 0.301}, "thermal_diffusivity_at_300_k_mm2_per_s": 0.188, "by_temperature_w_per_m_k": {"100 K": 0.238, "150 K": 0.267, "200 K": 0.28, "250 K": 0.287, "300 K": 0.292, "400 K": 0.296, "500 K": 0.298, "600 K": 0.299}, "notes_on_the_results": {"cautions": ["Cell 5: Its response to a field was very uneven, or off by over 10% by the program's estimate, so it was run again without the field."]}}, "minimum_thermal_conductivity": {"method": "Cahill and Pohl's formula, for comparison, with the speeds of sound from Voigt's averages of VASP's r²SCAN+rVV10 elastic constants. For those a learned potential proposed how the ions follow a strain.", "known_error": "It reads high. For about 35 chalcogenides, the value at 300 K was a median 1.3 times the measured one, and 1.1 to 2.1 for eight in ten. Such cells' Young's moduli average about 14% under the measured ones, so the speeds are probably a little low.", "longitudinal_and_transverse_speeds_km_per_s": [4.09, 2.36], "at_300_k_w_per_m_k": 0.57, "at_high_temperature_w_per_m_k": 0.6}, "thermodynamics": {"method": "Our harmonic sums over the same r²SCAN+rVV10 modes of our DFT code, at constant volume.", "known_error": "They weren't checked against measurements. They leave out anharmonicity, expansion, the glass transition and the configurational entropy.", "heat_capacity_j_per_g_k": {"100 K": 0.255, "150 K": 0.335, "200 K": 0.384, "250 K": 0.414, "300 K": 0.434, "400 K": 0.456, "500 K": 0.467, "600 K": 0.474}, "vibrational_entropy_at_300_k_j_per_k_and_mole_of_atoms": 30.1, "zero_point_energy_mev_per_atom": 42.0}, "vibrations": {"method": "Our sums over the same harmonic r²SCAN+rVV10 modes and Allen–Feldman diffusivities of our DFT code, with the cells pooled. A participation ratio is 1 where all atoms share a mode's energy equally.", "known_error": "They weren't checked against measurements. In four cells of various glasses, VASP's wavenumbers agreed within about 5 cm⁻¹ (root mean square). So small a cell describes the lowest band poorly, and overstates a localised mode's participation ratio.", "columns": ["per cent of the modes", "their mean diffusivity in mm²/s", "per cent of the conductivity at 300 K", "their mean participation ratio at Γ", "per cent of the infrared intensity at Γ, by the Born charges of cells 1 and 3"], "by_wavenumber_per_cm": {"0 to 50": [4.2, 0.713, 17.8, 0.39, 1.7], "50 to 100": [18.5, 0.341, 37.6, 0.46, 4.0], "100 to 150": [15.4, 0.239, 21.6, 0.42, 5.1], "150 to 200": [12.5, 0.169, 12.1, 0.41, 6.2], "200 to 250": [12.3, 0.096, 6.4, 0.31, 6.8], "250 to 300": [11.0, 0.042, 2.4, 0.17, 7.2], "300 to 350": [6.3, 0.022, 0.7, 0.09, 10.0], "350 to 400": [5.6, 0.017, 0.4, 0.07, 10.0], "400 to 450": [3.4, 0.009, 0.1, 0.05, 5.8], "450 to 500": [4.1, 0.022, 0.4, 0.07, 20.7], "500 to 550": [3.9, 0.022, 0.3, 0.07, 16.6], "550 to 600": [2.3, 0.01, 0.1, 0.06, 5.2], "600 to 650": [0.4, 0.004, 0.0, 0.05, 0.8]}}, "run_times": ["r²SCAN+rVV10 relaxation, perturbation theory with a field and Allen–Feldman sums in our DFT code, 3 runs (100 atoms): 513 to 749 s each on 16 vCPUs (AMD EPYC).", "r²SCAN+rVV10 relaxation, perturbation theory and Allen–Feldman sums in our DFT code, 4 runs (100 atoms): 485 to 568 s each on 16 vCPUs (AMD EPYC)."]}